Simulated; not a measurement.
{"formula": "TlInGa2Br8", "space_group": "I-4m2", "property": "band gap", "method": {"name": "HSE06, without phonons or spin–orbit coupling, but for the values that name the coupling", "program": "dft", "known_error": "In our tests on ten halides of Tl or Pb, HSE06 without spin–orbit coupling missed the measured gap by 0.3 eV on average, either way."}, "notes": ["The change that spin–orbit coupling makes to the gap is from HSE06 made self-consistent with it.", "In our tests on five halides of Tl or Pb, HSE06's gap with the coupling was 0.4 to 1.0 eV narrower than the measured one.", "Coordinates of k are in the reciprocal axes of the conventional cell."], "values": {"band_gap_eV": 3.38, "gap_type": "direct", "valence_top_at": "zone-boundary point k = (0.5, 0.5, 0)", "conduction_bottom_at": "zone-boundary point k = (0.5, 0.5, 0)", "least_direct_gap_eV": 3.38, "band_gap_with_spin_orbit_eV": 3.19, "gap_type_with_spin_orbit": "indirect, but nearly direct", "least_direct_gap_with_spin_orbit_eV": 3.22}, "structure": {"cell": {"a": 10.2, "c": 8.393}, "sites": [["Tl", "2a", 0, 0, 0], ["In", "2c", 0, 0.5, 0.25], ["Ga", "2b", 0, 0, 0.5], ["Ga", "2d", 0, 0.5, 0.75], ["Br", "8i", 0.1853, 0, 0.6647], ["Br", "8i", 0.3163, 0, 0.0837]], "relaxed_in": "r²SCAN+rVV10", "starting_structure": "a calculated one from the Alexandria database"}, "ground_state": {"method": "r²SCAN+rVV10", "program": "dft", "energy_above_hull_meV_per_atom": 41, "band_gap_eV": 2.84, "band_gap_with_spin_orbit_eV": 2.66, "magnetic_order": "none"}, "notes_on_the_results": {"notes": ["The conduction bands are as low at the zone-boundary point k = (0.5, 0.5, 0.5), to within 0.01 eV."]}, "run_times": {"this_property": ["HSE06 single point with band energies, 2 runs (12 atoms): 9 s (2×2×2 k-mesh, bands at 1 k-point) and 22 s (3×3×3 k-mesh, bands at 4 k-points) on 16 vCPUs (Intel Xeon).", "HSE06+SOC single point with band energies (12 atoms, 2×2×2 k-mesh, bands at 1 k-point): 22 s on 16 vCPUs (AMD EPYC).", "Together these used 14 vCPU-minutes."]}}